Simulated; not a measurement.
{"material": "amorphous Al₀.₈Ba₀.₂O₁.₄ on 4H-SiC", "family": "amorphous insulators on GaN and silicon carbide", "design": {"channel": "4H-SiC", "host": "Al", "guest": "Ba", "share": 0.2, "nitrogen": 0}, "what": "one periodic stack of amorphous Al₀.₈Ba₀.₂O₁.₄ and 4H-SiC(0001), with two interfaces", "formula": "Al36Ba9C120H24O75Si120", "method": "Quenched from the melt with the learned potential PET-MAD, and partly relaxed in r²SCAN with the channel's inner planes held. The barriers use this stack's line-up, HSE06 edges for the channel, and dielectric-dependent PBE0 edges for the vibrating glass. The channel is two mirrored halves, whose backs are capped with hydrogen and face each other across a gap.", "check_against_measurements": {"summary": "Barriers for holes were compared with 18 photoemission values from three groups, mostly of simple oxides on GaN. A change of insulator within one group's values was 0.63 eV off, against 1.03 eV for predicting no change, but among the metal oxides alone it was hardly better than predicting no change. Barriers for electrons failed the same check (1.6 eV off, no better than no change), and oxynitrides, the interface's own dipole and the other properties are unchecked.", "properties": {"barrier for holes": {"bar": "missed, with an error in a change of 0.63 eV, where 0.5 was allowed and predicting no change gives 1.03", "least_change_taken_as_resolved": "0.65 eV"}}, "failed": {"barrier for electrons": "an error in a change of 1.63 eV, against a bar of 0.50 and 1.60 for predicting no change"}}, "known_limit": "Against 12 measured cases on GaN and SiC, ten of this method's conduction edges were within about 0.8 eV, as often high as low. MgO's was about 3 eV too low, and that of an oxide of Al and Ti 1.5 eV too high. So a change in the barrier for electrons between insulators was no better than predicting none.", "caveats": ["By our own rule, a cell is partly crystallised if its cations' strongest Bragg peak is over half a perfect crystal's. Glassy ones have 0.15 to 0.4 of it, and some lie between.", "The hybrid's gaps of these glasses can miss those of real films by about 2 eV either way. Silica's is 9.9 eV against a measured 8.9 (Afanas'ev and Stesmans, 2000), and MgO's barriers on GaN are 2.3 eV for holes and 0.1 for electrons, against a measured 1.2 and 2.8 (Supardan and colleagues, 2019)."], "against_photoemission": "This very pair wasn't compared. In the check's Al₂O₃ on 4H-SiC, the insulator's conduction edge over the channel's valence edge is 0.82 eV below one group's measured value, and the barrier for holes is 0.71 eV above one group's measured value. This design may miss by another amount.", "quench_ps": 13.8, "partly_crystallised": false, "strongest_bragg_peak_of_the_cations": 0.271, "barriers_ev": {"electrons": 1.014, "holes": 2.777}, "r2scan_gap_at_one_k_point_ev": 2.785, "largest_force_left_ev_angstrom": 0.057, "structure_from_learned_potential": {"lattice_angstrom": [[9.228, 5.328, 0.0], [-9.228, 5.328, 0.0], [0.0, 0.0, 46.212]], "sites_fractional": [["Si", 0.9952, 0.5051, 0.5919], ["Si", 0.1643, 0.834, 0.5945], ["Si", 0.9989, 0.0084, 0.5955], ["Si", 0.1663, 0.3392, 0.5924], ["Si", 0.3308, 0.6667, 0.5931], ["Si", 0.3295, 0.1666, 0.592], ["Si", 0.4967, 0.5008, 0.5922], ["Si", 0.6641, 0.8297, 0.5949], ["Si", 0.4961, 0.001, 0.5942], ["Si", 0.6611, 0.336, 0.5929], ["Si", 0.827, 0.6667, 0.5944], ["Si", 0.8357, 0.1773, 0.5932], ["C", 0.1644, 0.6698, 0.5797], ["C", 0.3294, 0.9995, 0.5797], ["C", 0.1646, 0.1703, 0.5797], ["C", 0.3323, 0.502, 0.5787], ["C", 0.4996, 0.8353, 0.5808], ["C", 0.4953, 0.3334, 0.5789], ["C", 0.6639, 0.6669, 0.5794], ["C", 0.8299, 0.0028, 0.5813], ["C", 0.6636, 0.1688, 0.5804], ["C", 0.8285, 0.5021, 0.5791], ["C", 0.997, 0.8364, 0.582], ["C", 0.0012, 0.3403, 0.5788], ["Si", 0.1663, 0.6675, 0.5387], ["Si", 0.3324, 0.9994, 0.5387], ["Si", 0.1661, 0.1671, 0.5387], ["Si", 0.3332, 0.5002, 0.5382], ["Si", 0.5004, 0.8339, 0.5393], ["Si", 0.4992, 0.3333, 0.5383], ["Si", 0.6664, 0.6669, 0.5386], ["Si", 0.8325, 0.0001, 0.5395], ["Si", 0.6659, 0.1667, 0.539], ["Si", 0.8323, 0.5004, 0.5384], ["Si", 0.9994, 0.834, 0.5397], ["Si", 0.0003, 0.3346, 0.5382], ["C", 0.1667, 0.5, 0.525], ["C", 0.3333, 0.8333, 0.525], ["C", 0.1667, 1.0, 0.525], ["C", 0.3333, 0.3333, 0.525], ["C", 0.5, 0.6667, 0.525], ["C", 0.5, 0.1667, 0.525], ["C", 0.6667, 0.5, 0.525], ["C", 0.8333, 0.8333, 0.525], ["C", 0.6667, 1.0, 0.525], ["C", 0.8333, 0.3333, 0.525], ["C", 0.0, 0.6667, 0.525], ["C", 0.0, 0.1667, 0.525], ["Si", 0.1667, 0.5, 0.484], ["Si", 0.3333, 0.8333, 0.484], ["Si", 0.1667, 1.0, 0.484], ["Si", 0.3333, 0.3333, 0.484], ["Si", 0.5, 0.6667, 0.484], ["Si", 0.5, 0.1667, 0.484], ["Si", 0.6667, 0.5, 0.484], ["Si", 0.8333, 0.8333, 0.484], ["Si", 0.6667, 1.0, 0.484], ["Si", 0.8333, 0.3333, 0.484], ["Si", 0.0, 0.6667, 0.484], ["Si", 0.0, 0.1667, 0.484], ["C", 0.1667, 0.6667, 0.4704], ["C", 0.3333, 0.0, 0.4704], ["C", 0.1667, 0.1667, 0.4704], ["C", 0.3333, 0.5, 0.4704], ["C", 0.5, 0.8333, 0.4704], ["C", 0.5, 0.3333, 0.4704], ["C", 0.6667, 0.6667, 0.4704], ["C", 0.8333, 0.0, 0.4704], ["C", 0.6667, 0.1667, 0.4704], ["C", 0.8333, 0.5, 0.4704], ["C", 0.0, 0.8333, 0.4704], ["C", 0.0, 0.3333, 0.4704], ["Si", 0.1667, 0.6667, 0.4295], ["Si", 0.3333, 0.0, 0.4295], ["Si", 0.1667, 0.1667, 0.4295], ["Si", 0.3333, 0.5, 0.4295], ["Si", 0.5, 0.8333, 0.4295], ["Si", 0.5, 0.3333, 0.4295], ["Si", 0.6667, 0.6667, 0.4295], ["Si", 0.8333, 0.0, 0.4295], ["Si", 0.6667, 0.1667, 0.4295], ["Si", 0.8333, 0.5, 0.4295], ["Si", 0.0, 0.8333, 0.4295], ["Si", 0.0, 0.3333, 0.4295], ["C", 1.0, 0.5, 0.4161], ["C", 0.1667, 0.8333, 0.4161], ["C", 0.0, 0.0, 0.4161], ["C", 0.1667, 0.3333, 0.4161], ["C", 0.3333, 0.6667, 0.4161], ["C", 0.3333, 0.1667, 0.4161], ["C", 0.5, 0.5, 0.4161], ["C", 0.6667, 0.8333, 0.4161], ["C", 0.5, 1.0, 0.4161], ["C", 0.6667, 0.3333, 0.4161], ["C", 0.8333, 0.6667, 0.4161], ["C", 0.8333, 0.1667, 0.4161], ["Si", 1.0, 0.5, 0.3751], ["Si", 0.1667, 0.8333, 0.3751], ["Si", 0.0, 0.0, 0.3751], ["Si", 0.1667, 0.3333, 0.3751], ["Si", 0.3333, 0.6667, 0.3751], ["Si", 0.3333, 0.1667, 0.3751], ["Si", 0.5, 0.5, 0.3751], ["Si", 0.6667, 0.8333, 0.3751], ["Si", 0.5, 1.0, 0.3751], ["Si", 0.6667, 0.3333, 0.3751], ["Si", 0.8333, 0.6667, 0.3751], ["Si", 0.8333, 0.1667, 0.3751], ["C", 0.1667, 0.6667, 0.3614], ["C", 0.3333, 0.0, 0.3614], ["C", 0.1667, 0.1667, 0.3614], ["C", 0.3333, 0.5, 0.3614], ["C", 0.5, 0.8333, 0.3614], ["C", 0.5, 0.3333, 0.3614], ["C", 0.6667, 0.6667, 0.3614], ["C", 0.8333, 0.0, 0.3614], ["C", 0.6667, 0.1667, 0.3614], ["C", 0.8333, 0.5, 0.3614], ["C", 0.0, 0.8333, 0.3614], ["C", 0.0, 0.3333, 0.3614], ["H", 0.1667, 0.6667, 0.3383], ["H", 0.3333, 0.0, 0.3383], ["H", 0.1667, 0.1667, 0.3383], ["H", 0.3333, 0.5, 0.3383], ["H", 0.5, 0.8333, 0.3383], ["H", 0.5, 0.3333, 0.3383], ["H", 0.6667, 0.6667, 0.3383], ["H", 0.8333, 0.0, 0.3383], ["H", 0.6667, 0.1667, 0.3383], ["H", 0.8333, 0.5, 0.3383], ["H", 0.0, 0.8333, 0.3383], ["H", 0.0, 0.3333, 0.3383], ["Si", 0.0107, 0.4991, 0.9967], ["Si", 0.1669, 0.832, 0.9991], ["Si", 0.0034, 0.9978, 0.9988], ["Si", 0.1707, 0.3322, 0.9987], ["Si", 0.3378, 0.6653, 0.0003], ["Si", 0.3387, 0.1661, 0.9997], ["Si", 0.5046, 0.5004, 0.0003], ["Si", 0.6716, 0.8358, 0.0013], ["Si", 0.5051, 0.0014, 0.0009], ["Si", 0.6717, 0.3336, 0.0006], ["Si", 0.8366, 0.6664, 0.0009], ["Si", 0.8376, 0.1674, 0.9998], ["C", 0.1715, 0.6666, 0.0123], ["C", 0.3363, 0.9981, 0.0131], ["C", 0.1702, 0.1657, 0.0122], ["C", 0.3366, 0.4992, 0.0136], ["C", 0.5028, 0.8333, 0.0133], ["C", 0.504, 0.3344, 0.0137], ["C", 0.6695, 0.6679, 0.0139], ["C", 0.8378, 0.0006, 0.0132], ["C", 0.6704, 0.1665, 0.0142], ["C", 0.8412, 0.4998, 0.0121], ["C", 0.0026, 0.8333, 0.0143], ["C", 0.0041, 0.3328, 0.0127], ["Si", 0.167, 0.6663, 0.0539], ["Si", 0.3336, 0.9996, 0.0543], ["Si", 0.1671, 0.1665, 0.0539], ["Si", 0.3334, 0.4995, 0.0545], ["Si", 0.5, 0.8332, 0.0548], ["Si", 0.5004, 0.3336, 0.0545], ["Si", 0.6672, 0.6671, 0.0548], ["Si", 0.8344, 0.0001, 0.0544], ["Si", 0.6673, 0.1668, 0.0548], ["Si", 0.8356, 0.4999, 0.0539], ["Si", 0.0005, 0.8336, 0.0546], ["Si", 0.0006, 0.3336, 0.0539], ["C", 0.1667, 0.5, 0.068], ["C", 0.3333, 0.8333, 0.068], ["C", 0.1667, 1.0, 0.068], ["C", 0.3333, 0.3333, 0.068], ["C", 0.5, 0.6667, 0.068], ["C", 0.5, 0.1667, 0.068], ["C", 0.6667, 0.5, 0.068], ["C", 0.8333, 0.8333, 0.068], ["C", 0.6667, 1.0, 0.068], ["C", 0.8333, 0.3333, 0.068], ["C", 0.0, 0.6667, 0.068], ["C", 0.0, 0.1667, 0.068], ["Si", 0.1667, 0.5, 0.109], ["Si", 0.3333, 0.8333, 0.109], ["Si", 0.1667, 1.0, 0.109], ["Si", 0.3333, 0.3333, 0.109], ["Si", 0.5, 0.6667, 0.109], ["Si", 0.5, 0.1667, 0.109], ["Si", 0.6667, 0.5, 0.109], ["Si", 0.8333, 0.8333, 0.109], ["Si", 0.6667, 1.0, 0.109], ["Si", 0.8333, 0.3333, 0.109], ["Si", 0.0, 0.6667, 0.109], ["Si", 0.0, 0.1667, 0.109], ["C", 0.1667, 0.6667, 0.1226], ["C", 0.3333, 0.0, 0.1226], ["C", 0.1667, 0.1667, 0.1226], ["C", 0.3333, 0.5, 0.1226], ["C", 0.5, 0.8333, 0.1226], ["C", 0.5, 0.3333, 0.1226], ["C", 0.6667, 0.6667, 0.1226], ["C", 0.8333, 0.0, 0.1226], ["C", 0.6667, 0.1667, 0.1226], ["C", 0.8333, 0.5, 0.1226], ["C", 0.0, 0.8333, 0.1226], ["C", 0.0, 0.3333, 0.1226], ["Si", 0.1667, 0.6667, 0.1635], ["Si", 0.3333, 0.0, 0.1635], ["Si", 0.1667, 0.1667, 0.1635], ["Si", 0.3333, 0.5, 0.1635], ["Si", 0.5, 0.8333, 0.1635], ["Si", 0.5, 0.3333, 0.1635], ["Si", 0.6667, 0.6667, 0.1635], ["Si", 0.8333, 0.0, 0.1635], ["Si", 0.6667, 0.1667, 0.1635], ["Si", 0.8333, 0.5, 0.1635], ["Si", 0.0, 0.8333, 0.1635], ["Si", 0.0, 0.3333, 0.1635], ["C", 1.0, 0.5, 0.177], ["C", 0.1667, 0.8333, 0.177], ["C", 0.0, 0.0, 0.177], ["C", 0.1667, 0.3333, 0.177], ["C", 0.3333, 0.6667, 0.177], ["C", 0.3333, 0.1667, 0.177], ["C", 0.5, 0.5, 0.177], ["C", 0.6667, 0.8333, 0.177], ["C", 0.5, 1.0, 0.177], ["C", 0.6667, 0.3333, 0.177], ["C", 0.8333, 0.6667, 0.177], ["C", 0.8333, 0.1667, 0.177], ["Si", 1.0, 0.5, 0.2179], ["Si", 0.1667, 0.8333, 0.2179], ["Si", 0.0, 0.0, 0.2179], ["Si", 0.1667, 0.3333, 0.2179], ["Si", 0.3333, 0.6667, 0.2179], ["Si", 0.3333, 0.1667, 0.2179], ["Si", 0.5, 0.5, 0.2179], ["Si", 0.6667, 0.8333, 0.2179], ["Si", 0.5, 1.0, 0.2179], ["Si", 0.6667, 0.3333, 0.2179], ["Si", 0.8333, 0.6667, 0.2179], ["Si", 0.8333, 0.1667, 0.2179], ["C", 0.1667, 0.6667, 0.2316], ["C", 0.3333, 0.0, 0.2316], ["C", 0.1667, 0.1667, 0.2316], ["C", 0.3333, 0.5, 0.2316], ["C", 0.5, 0.8333, 0.2316], ["C", 0.5, 0.3333, 0.2316], ["C", 0.6667, 0.6667, 0.2316], ["C", 0.8333, 0.0, 0.2316], ["C", 0.6667, 0.1667, 0.2316], ["C", 0.8333, 0.5, 0.2316], ["C", 0.0, 0.8333, 0.2316], ["C", 0.0, 0.3333, 0.2316], ["H", 0.1667, 0.6667, 0.2547], ["H", 0.3333, 0.0, 0.2547], ["H", 0.1667, 0.1667, 0.2547], ["H", 0.3333, 0.5, 0.2547], ["H", 0.5, 0.8333, 0.2547], ["H", 0.5, 0.3333, 0.2547], ["H", 0.6667, 0.6667, 0.2547], ["H", 0.8333, 0.0, 0.2547], ["H", 0.6667, 0.1667, 0.2547], ["H", 0.8333, 0.5, 0.2547], ["H", 0.0, 0.8333, 0.2547], ["H", 0.0, 0.3333, 0.2547], ["Al", 0.0153, 0.0427, 0.7922], ["Al", 0.7998, 0.5905, 0.7718], ["O", 0.7313, 0.4038, 0.7815], ["O", 0.9818, 0.3841, 0.7861], ["O", 0.492, 0.4947, 0.6283], ["O", 0.0004, 0.982, 0.9634], ["O", 0.5169, 0.5204, 0.9648], ["O", 0.6389, 0.4915, 0.6708], ["O", 0.1807, 0.3449, 0.9635], ["O", 0.1421, 0.0826, 0.6829], ["O", 0.3581, 0.163, 0.9647], ["Al", 0.6815, 0.011, 0.9467], ["O", 0.3702, 0.1947, 0.7256], ["Al", 0.1171, 0.6164, 0.8584], ["O", 0.8311, 0.3625, 0.6724], ["O", 0.6534, 0.8403, 0.9642], ["Al", 0.107, 0.1236, 0.8458], ["O", 0.8557, 0.2134, 0.6276], ["O", 0.958, 0.6269, 0.6795], ["O", 0.8438, 0.9456, 0.7786], ["O", 0.6693, 0.3708, 0.7155], ["O", 0.8377, 0.674, 0.9657], ["Al", 0.8625, 0.4675, 0.7052], ["O", 0.4655, 0.6414, 0.6735], ["O", 0.468, 0.6129, 0.853], ["Al", 0.6629, 0.5477, 0.7097], ["O", 0.555, 0.673, 0.9127], ["Al", 0.9915, 0.8221, 0.9498], ["Ba", 0.9386, 0.2967, 0.8963], ["O", 0.6944, 0.0226, 0.9101], ["Ba", 0.9579, 0.9022, 0.7181], ["Al", 0.481, 0.3327, 0.6503], ["Al", 0.5736, 0.2979, 0.804], ["O", 0.8083, 0.6492, 0.6299], ["O", 0.5393, 0.037, 0.7142], ["Al", 0.6782, 0.026, 0.7374], ["O", 0.3198, 0.345, 0.6697], ["O", 0.7005, 0.1385, 0.7656], ["Al", 0.5084, 0.6864, 0.7118], ["Ba", 0.159, 0.6441, 0.7645], ["O", 0.7071, 0.7324, 0.6931], ["O", 0.5247, 0.0153, 0.9639], ["O", 0.5448, 0.7504, 0.8063], ["O", 0.0304, 0.725, 0.8546], ["O", 0.0115, 0.1233, 0.8762], ["O", 0.0471, 0.436, 0.8476], ["Al", 0.303, 0.0727, 0.7572], ["O", 0.9567, 0.6961, 0.7922], ["O", 0.0108, 0.0381, 0.6301], ["O", 0.1655, 0.3463, 0.6287], ["O", 0.2606, 0.4776, 0.9107], ["Al", 0.8278, 0.3177, 0.7657], ["O", 0.1468, 0.5273, 0.6686], ["Al", 0.9454, 0.7643, 0.8263], ["O", 0.1786, 0.836, 0.631], ["Al", 0.3043, 0.5182, 0.6543], ["Al", 0.5242, 0.1997, 0.7078], ["O", 0.4834, 0.0023, 0.6296], ["O", 0.2839, 0.188, 0.8543], ["Ba", 0.3478, 0.3851, 0.769], ["Al", 0.2594, 0.239, 0.7028], ["O", 0.9338, 0.3874, 0.7297], ["O", 0.1415, 0.0667, 0.7662], ["O", 0.3595, 0.7156, 0.7212], ["Al", 0.1199, 0.1827, 0.654], ["O", 0.1471, 0.8274, 0.9642], ["Ba", 0.7001, 0.4932, 0.9209], ["O", 0.6166, 0.836, 0.7419], ["O", 0.8325, 0.611, 0.7333], ["O", 0.7685, 0.7035, 0.8393], ["O", 0.1595, 0.2927, 0.7251], ["O", 0.4311, 0.1824, 0.7824], ["O", 0.0433, 0.4999, 0.9616], ["O", 0.5081, 0.5319, 0.7267], ["O", 0.5297, 0.2057, 0.9134], ["O", 0.6649, 0.8069, 0.6303], ["Al", 0.6034, 0.6198, 0.822], ["O", 0.6509, 0.3529, 0.6282], ["Al", 0.4236, 0.5416, 0.8892], ["Ba", 0.7042, 0.0221, 0.6641], ["O", 0.8264, 0.1531, 0.9646], ["Al", 0.0822, 0.3802, 0.8145], ["Al", 0.4628, 0.3197, 0.8526], ["O", 0.3508, 0.6551, 0.9631], ["Al", 0.1966, 0.4993, 0.945], ["O", 0.2318, 0.9418, 0.8977], ["Al", 0.8065, 0.4997, 0.6501], ["Al", 0.3417, 0.0074, 0.6503], ["Al", 0.9918, 0.2624, 0.7124], ["Al", 0.3573, 0.8738, 0.7136], ["O", 0.0261, 0.9572, 0.8253], ["O", 0.4819, 0.4148, 0.885], ["O", 0.0862, 0.612, 0.8963], ["Al", 0.9804, 0.3666, 0.6519], ["O", 0.6616, 0.3208, 0.9654], ["Ba", 0.7856, 0.8697, 0.8829], ["O", 0.0069, 0.2417, 0.6741], ["O", 0.6689, 0.6371, 0.7821], ["O", 0.9771, 0.5104, 0.628], ["Ba", 0.4629, 0.0081, 0.8747], ["Al", 0.1354, 0.6912, 0.6609], ["Al", 0.629, 0.6566, 0.6553], ["O", 0.5146, 0.4263, 0.8192], ["O", 0.2806, 0.8618, 0.6788], ["Al", 0.5118, 0.1686, 0.949], ["O", 0.3213, 0.6496, 0.6276], ["O", 0.2588, 0.5221, 0.8042], ["Al", 0.3802, 0.6629, 0.8268], ["O", 0.9423, 0.7802, 0.9134], ["O", 0.4601, 0.174, 0.6722], ["O", 0.3346, 0.1642, 0.6283], ["O", 0.5724, 0.2454, 0.8405], ["O", 0.2908, 0.7367, 0.8444], ["Al", 0.6695, 0.8036, 0.7762], ["Ba", 0.2398, 0.1748, 0.9144], ["Al", 0.081, 0.7766, 0.893], ["O", 0.0797, 0.2106, 0.8139], ["O", 0.2691, 0.9071, 0.7425], ["O", 0.837, 0.0908, 0.7174], ["Al", 0.5177, 0.6691, 0.9487]]}, "structure_after_r2scan": {"lattice_angstrom": [[9.228, 5.328, 0.0], [-9.228, 5.328, 0.0], [0.0, 0.0, 46.212]], "sites_fractional": [["Si", 0.9944, 0.5035, 0.5918], ["Si", 0.1636, 0.8326, 0.5943], ["Si", 0.9988, 0.0071, 0.5952], ["Si", 0.1654, 0.3376, 0.5923], ["Si", 0.33, 0.6652, 0.5931], ["Si", 0.3292, 0.1654, 0.5919], ["Si", 0.4958, 0.4992, 0.5921], ["Si", 0.6636, 0.8282, 0.5949], ["Si", 0.4951, 0.9994, 0.594], ["Si", 0.6605, 0.3343, 0.5927], ["Si", 0.8263, 0.6653, 0.5944], ["Si", 0.8348, 0.1754, 0.5931], ["C", 0.1637, 0.6683, 0.5797], ["C", 0.3288, 0.9984, 0.5796], ["C", 0.1646, 0.1694, 0.5795], ["C", 0.3316, 0.5008, 0.5788], ["C", 0.4988, 0.8338, 0.5808], ["C", 0.495, 0.3324, 0.5788], ["C", 0.6633, 0.6655, 0.5794], ["C", 0.8295, 0.0014, 0.5813], ["C", 0.663, 0.1674, 0.5803], ["C", 0.8281, 0.5009, 0.5791], ["C", 0.9963, 0.8352, 0.5821], ["C", 0.0004, 0.3389, 0.5788], ["Si", 0.1662, 0.6671, 0.5387], ["Si", 0.3323, 0.9991, 0.5387], ["Si", 0.1662, 0.1671, 0.5387], ["Si", 0.3331, 0.4999, 0.5383], ["Si", 0.5003, 0.8335, 0.5393], ["Si", 0.4991, 0.3331, 0.5383], ["Si", 0.6662, 0.6665, 0.5387], ["Si", 0.8322, 0.9998, 0.5395], ["Si", 0.6658, 0.1664, 0.539], ["Si", 0.8322, 0.5001, 0.5385], ["Si", 0.9992, 0.8336, 0.5397], ["Si", 0.0003, 0.3344, 0.5383], ["C", 0.1667, 0.5, 0.525], ["C", 0.3333, 0.8333, 0.525], ["C", 0.1667, 1.0, 0.525], ["C", 0.3333, 0.3333, 0.525], ["C", 0.5, 0.6667, 0.525], ["C", 0.5, 0.1667, 0.525], ["C", 0.6667, 0.5, 0.525], ["C", 0.8333, 0.8333, 0.525], ["C", 0.6667, 1.0, 0.525], ["C", 0.8333, 0.3333, 0.525], ["C", 0.0, 0.6667, 0.525], ["C", 0.0, 0.1667, 0.525], ["Si", 0.1667, 0.5, 0.484], ["Si", 0.3333, 0.8333, 0.484], ["Si", 0.1667, 1.0, 0.484], ["Si", 0.3333, 0.3333, 0.484], ["Si", 0.5, 0.6667, 0.484], ["Si", 0.5, 0.1667, 0.484], ["Si", 0.6667, 0.5, 0.484], ["Si", 0.8333, 0.8333, 0.484], ["Si", 0.6667, 1.0, 0.484], ["Si", 0.8333, 0.3333, 0.484], ["Si", 0.0, 0.6667, 0.484], ["Si", 0.0, 0.1667, 0.484], ["C", 0.1667, 0.6667, 0.4704], ["C", 0.3333, 0.0, 0.4704], ["C", 0.1667, 0.1667, 0.4704], ["C", 0.3333, 0.5, 0.4704], ["C", 0.5, 0.8333, 0.4704], ["C", 0.5, 0.3333, 0.4704], ["C", 0.6667, 0.6667, 0.4704], ["C", 0.8333, 0.0, 0.4704], ["C", 0.6667, 0.1667, 0.4704], ["C", 0.8333, 0.5, 0.4704], ["C", 0.0, 0.8333, 0.4704], ["C", 0.0, 0.3333, 0.4704], ["Si", 0.1667, 0.6667, 0.4295], ["Si", 0.3333, 0.0, 0.4295], ["Si", 0.1667, 0.1667, 0.4295], ["Si", 0.3333, 0.5, 0.4295], ["Si", 0.5, 0.8333, 0.4295], ["Si", 0.5, 0.3333, 0.4295], ["Si", 0.6667, 0.6667, 0.4295], ["Si", 0.8333, 0.0, 0.4295], ["Si", 0.6667, 0.1667, 0.4295], ["Si", 0.8333, 0.5, 0.4295], ["Si", 0.0, 0.8333, 0.4295], ["Si", 0.0, 0.3333, 0.4295], ["C", 1.0, 0.5, 0.4161], ["C", 0.1667, 0.8333, 0.4161], ["C", 0.0, 0.0, 0.4161], ["C", 0.1667, 0.3333, 0.4161], ["C", 0.3333, 0.6667, 0.4161], ["C", 0.3333, 0.1667, 0.4161], ["C", 0.5, 0.5, 0.4161], ["C", 0.6667, 0.8333, 0.4161], ["C", 0.5, 1.0, 0.4161], ["C", 0.6667, 0.3333, 0.4161], ["C", 0.8333, 0.6667, 0.4161], ["C", 0.8333, 0.1667, 0.4161], ["Si", 1.0, 0.5, 0.3751], ["Si", 0.1667, 0.8333, 0.3751], ["Si", 0.0, 0.0, 0.3751], ["Si", 0.1667, 0.3333, 0.3751], ["Si", 0.3333, 0.6667, 0.3751], ["Si", 0.3333, 0.1667, 0.3751], ["Si", 0.5, 0.5, 0.3751], ["Si", 0.6667, 0.8333, 0.3751], ["Si", 0.5, 1.0, 0.3751], ["Si", 0.6667, 0.3333, 0.3751], ["Si", 0.8333, 0.6667, 0.3751], ["Si", 0.8333, 0.1667, 0.3751], ["C", 0.1667, 0.6667, 0.3614], ["C", 0.3333, 0.0, 0.3614], ["C", 0.1667, 0.1667, 0.3614], ["C", 0.3333, 0.5, 0.3614], ["C", 0.5, 0.8333, 0.3614], ["C", 0.5, 0.3333, 0.3614], ["C", 0.6667, 0.6667, 0.3614], ["C", 0.8333, 0.0, 0.3614], ["C", 0.6667, 0.1667, 0.3614], ["C", 0.8333, 0.5, 0.3614], ["C", 0.0, 0.8333, 0.3614], ["C", 0.0, 0.3333, 0.3614], ["H", 0.1667, 0.6667, 0.3383], ["H", 0.3333, 0.0, 0.3383], ["H", 0.1667, 0.1667, 0.3383], ["H", 0.3333, 0.5, 0.3383], ["H", 0.5, 0.8333, 0.3383], ["H", 0.5, 0.3333, 0.3383], ["H", 0.6667, 0.6667, 0.3383], ["H", 0.8333, 0.0, 0.3383], ["H", 0.6667, 0.1667, 0.3383], ["H", 0.8333, 0.5, 0.3383], ["H", 0.0, 0.8333, 0.3383], ["H", 0.0, 0.3333, 0.3383], ["Si", 0.0095, 0.4982, 0.9968], ["Si", 0.1659, 0.8309, 0.999], ["Si", 0.0026, 0.9969, 0.9987], ["Si", 0.1698, 0.3311, 0.9988], ["Si", 0.3369, 0.6645, 0.0004], ["Si", 0.338, 0.1651, 0.9998], ["Si", 0.5037, 0.4992, 0.0004], ["Si", 0.6707, 0.8346, 0.0013], ["Si", 0.5043, 0.0004, 0.0009], ["Si", 0.6706, 0.3325, 0.0005], ["Si", 0.8354, 0.6652, 0.0008], ["Si", 0.8368, 0.1664, 0.9996], ["C", 0.1709, 0.6661, 0.0123], ["C", 0.3354, 0.9971, 0.013], ["C", 0.1696, 0.1648, 0.0121], ["C", 0.3358, 0.4983, 0.0136], ["C", 0.5022, 0.8326, 0.0134], ["C", 0.5032, 0.3335, 0.0137], ["C", 0.669, 0.6671, 0.0139], ["C", 0.8372, 0.9998, 0.0131], ["C", 0.67, 0.1659, 0.0141], ["C", 0.84, 0.4989, 0.0121], ["C", 0.0018, 0.8323, 0.0142], ["C", 0.0031, 0.3317, 0.0127], ["Si", 0.1669, 0.6662, 0.0539], ["Si", 0.3334, 0.9992, 0.0542], ["Si", 0.1669, 0.1662, 0.0538], ["Si", 0.3332, 0.4992, 0.0544], ["Si", 0.4998, 0.833, 0.0547], ["Si", 0.5002, 0.3334, 0.0545], ["Si", 0.6671, 0.667, 0.0547], ["Si", 0.8343, 0.9998, 0.0543], ["Si", 0.6673, 0.1667, 0.0547], ["Si", 0.8353, 0.4995, 0.0538], ["Si", 0.0003, 0.8334, 0.0545], ["Si", 0.0002, 0.3332, 0.0538], ["C", 0.1667, 0.5, 0.068], ["C", 0.3333, 0.8333, 0.068], ["C", 0.1667, 1.0, 0.068], ["C", 0.3333, 0.3333, 0.068], ["C", 0.5, 0.6667, 0.068], ["C", 0.5, 0.1667, 0.068], ["C", 0.6667, 0.5, 0.068], ["C", 0.8333, 0.8333, 0.068], ["C", 0.6667, 1.0, 0.068], ["C", 0.8333, 0.3333, 0.068], ["C", 0.0, 0.6667, 0.068], ["C", 0.0, 0.1667, 0.068], ["Si", 0.1667, 0.5, 0.109], ["Si", 0.3333, 0.8333, 0.109], ["Si", 0.1667, 1.0, 0.109], ["Si", 0.3333, 0.3333, 0.109], ["Si", 0.5, 0.6667, 0.109], ["Si", 0.5, 0.1667, 0.109], ["Si", 0.6667, 0.5, 0.109], ["Si", 0.8333, 0.8333, 0.109], ["Si", 0.6667, 1.0, 0.109], ["Si", 0.8333, 0.3333, 0.109], ["Si", 0.0, 0.6667, 0.109], ["Si", 0.0, 0.1667, 0.109], ["C", 0.1667, 0.6667, 0.1226], ["C", 0.3333, 0.0, 0.1226], ["C", 0.1667, 0.1667, 0.1226], ["C", 0.3333, 0.5, 0.1226], ["C", 0.5, 0.8333, 0.1226], ["C", 0.5, 0.3333, 0.1226], ["C", 0.6667, 0.6667, 0.1226], ["C", 0.8333, 0.0, 0.1226], ["C", 0.6667, 0.1667, 0.1226], ["C", 0.8333, 0.5, 0.1226], ["C", 0.0, 0.8333, 0.1226], ["C", 0.0, 0.3333, 0.1226], ["Si", 0.1667, 0.6667, 0.1635], ["Si", 0.3333, 0.0, 0.1635], ["Si", 0.1667, 0.1667, 0.1635], ["Si", 0.3333, 0.5, 0.1635], ["Si", 0.5, 0.8333, 0.1635], ["Si", 0.5, 0.3333, 0.1635], ["Si", 0.6667, 0.6667, 0.1635], ["Si", 0.8333, 0.0, 0.1635], ["Si", 0.6667, 0.1667, 0.1635], ["Si", 0.8333, 0.5, 0.1635], ["Si", 0.0, 0.8333, 0.1635], ["Si", 0.0, 0.3333, 0.1635], ["C", 1.0, 0.5, 0.177], ["C", 0.1667, 0.8333, 0.177], ["C", 0.0, 0.0, 0.177], ["C", 0.1667, 0.3333, 0.177], ["C", 0.3333, 0.6667, 0.177], ["C", 0.3333, 0.1667, 0.177], ["C", 0.5, 0.5, 0.177], ["C", 0.6667, 0.8333, 0.177], ["C", 0.5, 1.0, 0.177], ["C", 0.6667, 0.3333, 0.177], ["C", 0.8333, 0.6667, 0.177], ["C", 0.8333, 0.1667, 0.177], ["Si", 1.0, 0.5, 0.2179], ["Si", 0.1667, 0.8333, 0.2179], ["Si", 0.0, 0.0, 0.2179], ["Si", 0.1667, 0.3333, 0.2179], ["Si", 0.3333, 0.6667, 0.2179], ["Si", 0.3333, 0.1667, 0.2179], ["Si", 0.5, 0.5, 0.2179], ["Si", 0.6667, 0.8333, 0.2179], ["Si", 0.5, 1.0, 0.2179], ["Si", 0.6667, 0.3333, 0.2179], ["Si", 0.8333, 0.6667, 0.2179], ["Si", 0.8333, 0.1667, 0.2179], ["C", 0.1667, 0.6667, 0.2316], ["C", 0.3333, 0.0, 0.2316], ["C", 0.1667, 0.1667, 0.2316], ["C", 0.3333, 0.5, 0.2316], ["C", 0.5, 0.8333, 0.2316], ["C", 0.5, 0.3333, 0.2316], ["C", 0.6667, 0.6667, 0.2316], ["C", 0.8333, 0.0, 0.2316], ["C", 0.6667, 0.1667, 0.2316], ["C", 0.8333, 0.5, 0.2316], ["C", 0.0, 0.8333, 0.2316], ["C", 0.0, 0.3333, 0.2316], ["H", 0.1667, 0.6667, 0.2547], ["H", 0.3333, 0.0, 0.2547], ["H", 0.1667, 0.1667, 0.2547], ["H", 0.3333, 0.5, 0.2547], ["H", 0.5, 0.8333, 0.2547], ["H", 0.5, 0.3333, 0.2547], ["H", 0.6667, 0.6667, 0.2547], ["H", 0.8333, 0.0, 0.2547], ["H", 0.6667, 0.1667, 0.2547], ["H", 0.8333, 0.5, 0.2547], ["H", 0.0, 0.8333, 0.2547], ["H", 0.0, 0.3333, 0.2547], ["Al", 0.0115, 0.0359, 0.7927], ["Al", 0.796, 0.5828, 0.7717], ["O", 0.7271, 0.396, 0.7815], ["O", 0.977, 0.3727, 0.7861], ["O", 0.4903, 0.4913, 0.6283], ["O", 0.9995, 0.9807, 0.9632], ["O", 0.5158, 0.5184, 0.9649], ["O", 0.6365, 0.4868, 0.6706], ["O", 0.1782, 0.343, 0.9635], ["O", 0.1373, 0.0791, 0.6833], ["O", 0.3578, 0.1616, 0.9647], ["Al", 0.6797, 0.0075, 0.9468], ["O", 0.3649, 0.1871, 0.7257], ["Al", 0.1101, 0.606, 0.8593], ["O", 0.8292, 0.3586, 0.6722], ["O", 0.6517, 0.8377, 0.9642], ["Al", 0.1055, 0.1164, 0.8462], ["O", 0.8552, 0.2108, 0.6275], ["O", 0.9558, 0.6224, 0.6794], ["O", 0.8386, 0.9398, 0.7799], ["O", 0.6637, 0.3633, 0.7151], ["O", 0.8366, 0.6722, 0.9657], ["Al", 0.8578, 0.461, 0.7052], ["O", 0.4635, 0.6362, 0.6732], ["O", 0.4663, 0.6066, 0.8535], ["Al", 0.6579, 0.54, 0.7096], ["O", 0.5529, 0.6689, 0.9129], ["Al", 0.9894, 0.82, 0.9498], ["Ba", 0.9342, 0.2877, 0.8977], ["O", 0.6924, 0.0185, 0.9102], ["Ba", 0.9543, 0.8934, 0.718], ["Al", 0.4796, 0.3282, 0.6501], ["Al", 0.5694, 0.2893, 0.8042], ["O", 0.8059, 0.6457, 0.6299], ["O", 0.5353, 0.0303, 0.714], ["Al", 0.6746, 0.0184, 0.7374], ["O", 0.3166, 0.3394, 0.6697], ["O", 0.6945, 0.1299, 0.7655], ["Al", 0.5057, 0.6794, 0.7114], ["Ba", 0.1541, 0.6329, 0.7635], ["O", 0.7027, 0.7251, 0.6934], ["O", 0.5236, 0.0133, 0.9638], ["O", 0.5393, 0.7401, 0.8064], ["O", 0.0276, 0.718, 0.8545], ["O", 0.0095, 0.1169, 0.8765], ["O", 0.0395, 0.4264, 0.8479], ["Al", 0.2977, 0.0644, 0.7573], ["O", 0.9536, 0.6887, 0.7919], ["O", 0.0127, 0.0376, 0.6298], ["O", 0.1639, 0.3447, 0.6288], ["O", 0.2578, 0.4767, 0.9109], ["Al", 0.8226, 0.3084, 0.7659], ["O", 0.1451, 0.5237, 0.6686], ["Al", 0.9429, 0.7571, 0.8261], ["O", 0.1776, 0.834, 0.6307], ["Al", 0.3022, 0.5153, 0.654], ["Al", 0.5187, 0.1922, 0.7078], ["O", 0.4816, 0.9996, 0.6294], ["O", 0.2827, 0.1785, 0.8544], ["Ba", 0.3433, 0.3776, 0.7693], ["Al", 0.2562, 0.2351, 0.7029], ["O", 0.9285, 0.3797, 0.7298], ["O", 0.1362, 0.0585, 0.7663], ["O", 0.3577, 0.71, 0.7209], ["Al", 0.1178, 0.1798, 0.6541], ["O", 0.1451, 0.8259, 0.9642], ["Ba", 0.6994, 0.4912, 0.9213], ["O", 0.6137, 0.829, 0.742], ["O", 0.8286, 0.6019, 0.7332], ["O", 0.766, 0.6953, 0.8389], ["O", 0.1564, 0.289, 0.7252], ["O", 0.4263, 0.173, 0.7826], ["O", 0.0415, 0.4987, 0.9617], ["O", 0.502, 0.5231, 0.7263], ["O", 0.5254, 0.2001, 0.9132], ["O", 0.6645, 0.8048, 0.6303], ["Al", 0.6004, 0.6123, 0.8218], ["O", 0.6501, 0.3496, 0.6281], ["Al", 0.4205, 0.5366, 0.8897], ["Ba", 0.6995, 0.0199, 0.6635], ["O", 0.8247, 0.1508, 0.9644], ["Al", 0.077, 0.372, 0.815], ["Al", 0.4606, 0.3135, 0.853], ["O", 0.3498, 0.6535, 0.9631], ["Al", 0.1943, 0.4977, 0.9454], ["O", 0.2239, 0.9327, 0.8981], ["Al", 0.8048, 0.496, 0.65], ["Al", 0.3395, 0.0035, 0.6499], ["Al", 0.9878, 0.2555, 0.7125], ["Al", 0.3539, 0.8671, 0.7134], ["O", 0.0235, 0.9502, 0.8256], ["O", 0.4763, 0.4082, 0.8853], ["O", 0.0718, 0.6005, 0.8968], ["Al", 0.9791, 0.3631, 0.6518], ["O", 0.6596, 0.3188, 0.9653], ["Ba", 0.7806, 0.8643, 0.8822], ["O", 0.0039, 0.2376, 0.6742], ["O", 0.6657, 0.6302, 0.7818], ["O", 0.9763, 0.5081, 0.628], ["Ba", 0.4543, 0.0003, 0.8749], ["Al", 0.1326, 0.6866, 0.6606], ["Al", 0.6275, 0.6523, 0.655], ["O", 0.5109, 0.4189, 0.8193], ["O", 0.2778, 0.8569, 0.6786], ["Al", 0.5104, 0.166, 0.949], ["O", 0.3198, 0.6475, 0.6276], ["O", 0.253, 0.5152, 0.8047], ["Al", 0.3758, 0.6543, 0.8276], ["O", 0.936, 0.7758, 0.9134], ["O", 0.4572, 0.1688, 0.6721], ["O", 0.3351, 0.1626, 0.628], ["O", 0.5695, 0.2389, 0.8407], ["O", 0.2861, 0.7253, 0.8461], ["Al", 0.6656, 0.7967, 0.7764], ["Ba", 0.2359, 0.1682, 0.915], ["Al", 0.0729, 0.7681, 0.8932], ["O", 0.0777, 0.2037, 0.8144], ["O", 0.2647, 0.8993, 0.7422], ["O", 0.8334, 0.084, 0.7173], ["Al", 0.516, 0.6665, 0.9489]]}, "definitions": "The barrier for holes is the channel's valence edge less the insulator's, and that for electrons is the insulator's conduction edge less the channel's. By our own rule, the glass's valence edge passes over one filled level for every 20 anions, which in oxides usually puts it 0.2 to 0.7 eV under the highest, and with nitrogen can put it further. Its conduction edge passes over up to as many empty levels that are spread over fewer than ten atoms.", "run_times": ["r²SCAN and HSE06 on the channel's crystal (8 atoms): 8 s on 16 vCPUs (Intel Xeon).", "melt, quench and vibrations of the glass with PET-MAD, 6 runs (120 atoms): 1,482 to 2,731 s each on 4 vCPUs (AMD EPYC, Intel Xeon).", "r²SCAN relaxation of the glass in the DFT code, 6 runs (120 atoms): 84 to 347 s each on 16 vCPUs (AMD EPYC, Intel Xeon).", "levels of the glass in the DFT code, once with HSE06 and twice with dielectric-dependent PBE0, 6 runs (120 atoms): 211 to 323 s each on 16 vCPUs (AMD EPYC).", "melt and quench of the insulator on the channel with PET-MAD, 10 runs (288 atoms): 716 to 3,386 s each on 16 vCPUs (AMD EPYC, Intel Xeon).", "r²SCAN relaxation of the stack in the DFT code, 10 runs (384 atoms): 146 to 328 s each on 16 vCPUs (AMD EPYC, Intel Xeon)."]}